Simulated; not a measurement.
{"formula": "ZrPd5", "space_group": "Cmmm", "property": "electric field gradients and quadrupole couplings", "method": {"name": "r²SCAN", "program": "our DFT code", "known_error": "In our tests on 74 crystals, 83 quadrupole couplings of various elements lay typically 10% from the measured ones, and within 25% four times in five, though small ones can be far off."}, "notes": ["The gradients are for atoms at rest. Vzz is the tensor's principal value of largest size. A coupling is the size of eQVzz/h, for the isotope's tabulated quadrupole moment Q (Stone, IAEA, INDC(NDS)-0833, 2021). A site's number counts its element's sites in the structure's order."], "caution": "Some of these results are doubtful; see the notes after them.", "values": {"sites": {"Zr": {"Vzz_1e21_V_per_m2": 1.3, "asymmetry": 0.48, "isotope": "91Zr", "quadrupole_coupling_size_MHz": 5.55, "highest_NQR_line_MHz": 1.6}, "Pd1": {"Vzz_1e21_V_per_m2": -10.7, "asymmetry": 0.04, "Vzz_axis": "along b", "isotope": "105Pd", "quadrupole_coupling_size_MHz": 171, "highest_NQR_line_MHz": 51.3}, "Pd2": {"Vzz_1e21_V_per_m2": -6.03, "asymmetry": 0.29, "Vzz_axis": "along c", "isotope": "105Pd", "quadrupole_coupling_size_MHz": 96.2, "highest_NQR_line_MHz": 28.4}, "Pd3": {"Vzz_1e21_V_per_m2": -6.06, "asymmetry": 0.01, "Vzz_axis": "along a", "isotope": "105Pd", "quadrupole_coupling_size_MHz": 96.7, "highest_NQR_line_MHz": 29.0}}}, "structure": {"cell": {"a": 4.002, "b": 11.763, "c": 4.001}, "sites": [["Zr", "2a", 0, 0, 0], ["Pd", "2c", 0.5, 0, 0.5], ["Pd", "4i", 0, 0.3359, 0], ["Pd", "4j", 0, 0.1671, 0.5]], "relaxed_in": "r²SCAN", "starting_structure": "a calculated one from the Open Quantum Materials Database"}, "ground_state": {"method": "r²SCAN", "program": "our DFT code", "energy_above_hull_meV_per_atom": 0, "magnetic_order": "none"}, "notes_on_the_results": {"notes": ["By Löwdin's projections, Pd1's d orbitals hold 9.30 electrons, and dxy + dx²−y² − (dxz + dyz)/2 − dz² is −0.06, with z along the axis of Vzz; Pd2's d orbitals hold 9.34 electrons, and dxy + dx²−y² − (dxz + dyz)/2 − dz² is −0.03, with z along the axis of Vzz; Pd3's d orbitals hold 9.34 electrons, and dxy + dx²−y² − (dxz + dyz)/2 − dz² is −0.04, with z along the axis of Vzz. These counts move charge from anions to cations, so they compare only between sites with like neighbours, and to about 0.03 electron. A positive imbalance makes Vzz more positive, but uneven p orbitals, which aren't counted, often outweigh it.", "The gradient at Pd1, Pd2 and Pd3 is what is left of large parts that cancel. In our repeats of gradients over 0.3 × 10²¹ V/m² that passed our other checks, our DFT code's and VASP's sizes differed by over a quarter at 3 of 36 sites of Pd and 12 of 55 of Pt.", "At Zr, a coarser mesh of k-points may change the gradient by up to a quarter, or by 0.04 × 10²¹ V/m² where it is small."]}, "run_times": {"this_property": ["Our DFT code, r²SCAN single point with electric field gradients, 2 runs (6 atoms): 11 s (2,112 k-points) and 19 s (4,200 k-points) on 16 vCPUs (AMD EPYC).", "Our DFT code, r²SCAN single point (6 atoms, 864 k-points): 24 s on 4 vCPUs (AMD EPYC).", "Together these used 9.6 vCPU-minutes."]}}